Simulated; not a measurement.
{"material": "Pnma TiSi(210) on Cmcm TiSi₂(010)", "family": "joints between two conductors", "design": {"substrate": "TiSi2 Cmcm", "film": "TiSi", "fit": 1}, "method": "One abrupt interface between two stoichiometric slabs in vacuum, at 0 K, with the film strained to the substrate. Indices are on the axes of each space group's standard setting. Each crystal was relaxed beforehand in r²SCAN+rVV10 in VASP. The learned potential PET-MAD ranked its faces and endings, and with D3 chose the arrangement, and but for magnetic metals and some other magnets set the film's thinning and inner displacements and each slab's far face, which DFT holds as they are. r²SCAN+rVV10 in our DFT code (PAW, 480 eV, dipole correction) relaxed up to 6 Å on each side of the interface, and the same atoms of each slab alone, for up to three pairs of endings. The values are those of the pair with the highest work of separation less the cost of its two cuts, which is the potential's less what the bare slabs gain in DFT.", "check_against_measurements": {"summary": "The works were compared with published values for 30 pairs. The 6 pairs of solid elements, whose values rest on estimated surface energies, were 0.27 J/m² off (root mean square), but the 24 of a metal on a carbide, nitride or boride, mostly measured as liquid drops and then raised by 28% (the median by which the solid metals' calculated surface energies exceed their liquids' measured surface tensions), were 1.3 J/m² too high on average, and their differences hardly beat predicting none (1.15 against 1.26 J/m²). The work functions of 41 faces, nearly all of elements, were 0.31 eV off, and 0.11 eV too low on average. Works between other compounds, and the distance, are unchecked. About a fifth of the library was added after this comparison: most of its magnets, ordered alloys and semimetals, every crystal of over 24 atoms, and those with Pr, Nd or a noble gas.", "properties": {"work of separation": {"bar": "missed, with an error in a change of 1.18 J/m², against a bar of 0.45 and 1.44 for predicting no change", "least_change_taken_as_resolved": "1.45 J/m²"}, "contact potential": {"bar": "missed, with an error in a change of 0.41 eV, against a bar of 0.30 and 0.82 for predicting no change", "least_change_taken_as_resolved": "0.45 eV"}}}, "warnings": ["Nothing tests how far the two crystals would react in time, or whether this interface could be grown. Other faces, endings or oxygen contents can give very different values."], "substrate": {"formula": "TiSi2", "space_group": "Cmcm", "lattice_lengths_A": [3.522, 13.501, 3.563], "face": "(010)", "cells_in_the_ending": 1, "outer_planes_before_relaxing": "Ti, Si at 0.6 Å, Si at 2.2 Å, Ti at 2.8 Å", "on_the_relaxed_bare_face": "each element's outermost atom lies at a depth of 0.0 Å for Si and 0.2 Å for Ti", "bare_work_function_eV": 3.94}, "film": {"formula": "TiSi", "space_group": "Pnma", "lattice_lengths_A": [6.5, 3.627, 4.988], "face": "(210)", "cells_in_the_ending": 1, "outer_planes_before_relaxing": "Ti₂Si₂, Ti₂Si₂ at 0.7 Å, Ti₂Si₂ at 2.5 Å", "on_the_relaxed_bare_face": "each element's outermost atom lies at a depth of 0.0 Å for Si and 0.4 Å for Ti", "note": "The lattice lengths are the unstrained crystal's, and the bare levels the strained film's.", "bare_work_function_eV": 4.47}, "fit": "1 cell of TiSi(210) on 4 of TiSi₂(010), with [001] along [10-1], in 50.2 Å² and 88 atoms; the film is strained by +3.0% and +0.3% in the plane and −0.3% along its normal", "values": {"work_of_separation_J_per_m2": 3.17, "shortest_distance_across_A": 2.4, "contact_potential_eV": 0.53}, "standard_errors": {"work_of_separation_J_per_m2": 0.07, "contact_potential_eV": 0.13, "shortest_distance_across_A": 0.02}, "definitions": {"work_of_separation_J_per_m2": "The energy to part the interface into two relaxed slabs, with the film still strained.", "shortest_distance_across_A": "The shortest distance between an atom of the substrate and one of the film.", "contact_potential_eV": "The film's work function less the substrate's, on the bare faces that join.", "standard_errors": "Rough allowances for tied endings, a field in a slab, charge in r²SCAN's bands or a semimetal's gap on the k-mesh. They aren't statistical, and leave out the method's own error."}, "search": ["the learned potential PET-MAD, with D3's dispersion, relaxed 30 placings of 3 pairs of endings, and has a work of separation of 3.67 J/m² for this one", "TiSi₂ ends, before relaxing and in one cell of its face, in Ti, Si at 0.6 Å, Si at 2.2 Å, Ti at 2.8 Å", "TiSi ends, before relaxing and in one cell of its face, in Ti₂Si₂, Ti₂Si₂ at 0.7 Å, Ti₂Si₂ at 2.5 Å"], "other_endings": ["in the same DFT with TiSi₂ ending in Si, Ti at 0.6 Å, Si₂ at 2.6 Å, which ranks 0.03 J/m² behind: contact potential +0.27 eV and work of separation 3.02 J/m², with a bare work function of 4.20 eV for TiSi₂ and Si–Si nearest across (its joined cell's furthest atom, of Si, moved 0.38 Å)", "in the same DFT with TiSi₂ ending in Si₂, Ti at 2.0 Å, Si at 2.6 Å, which ranks 0.27 J/m² behind: contact potential −0.81 eV and work of separation 2.88 J/m², with a bare work function of 5.28 eV for TiSi₂ and Si–Si nearest across (its joined cell's furthest atom, of Ti, moved 0.25 Å)", "another pair of endings ties with the first, in this ranking or in the potential's alone, so its values could have come first"], "bonding": "shortest distance across 2.40 Å (Si–Ti, the film's atom first); contacts within 1.17 times their covalent radii and 0.7 Å of both atoms' shortest: Si–Ti 12.0 per nm² at 2.40–3.00 Å, Si–Si 2.0 per nm² at 2.48 Å, Ti–Si 10.0 per nm² at 2.59–2.97 Å, Ti–Ti 6.0 per nm² at 2.98–3.02 Å", "structure": {"cell_A": [[3.522, 3.563, 0.0], [-7.045, 7.127, 0.0], [0.0, 0.0, 38.4]], "symbols": "Si Si Ti Si Si Ti Si Si Ti Si Si Ti Si Si Ti Si Si Ti Si Si Ti Si Si Ti Si Si Ti Si Si Ti Si Si Ti Si Si Ti Si Si Ti Si Si Ti Si Si Ti Si Si Ti Si Si Ti Ti Ti Ti Si Si Si Si Ti Ti Ti Ti Si Si Si Si Ti Ti Ti Ti Si Si Si Si Ti Ti Ti Ti Si Si Si Si Ti Ti Ti Ti Si Si", "substrate_atoms": 48, "positions_from_the_learned_potential_A": [[-3.53, 4.46, 7.3], [-1.76, 6.24, 7.32], [-1.76, 4.46, 9.33], [-3.53, 6.24, 9.82], [-0.0, 4.45, 11.44], [-1.76, 6.24, 12.06], [-1.75, 4.46, 14.02], [-3.53, 6.23, 14.04], [-3.5, 4.45, 16.02], [-1.76, 6.28, 16.47], [-1.64, 4.65, 18.15], [0.32, 6.31, 18.84], [-3.53, 8.02, 7.3], [-5.29, 6.24, 7.32], [-1.76, 8.02, 9.33], [-3.53, 9.8, 9.82], [-3.52, 4.45, 11.44], [-5.28, 6.24, 12.06], [-1.77, 8.02, 14.02], [-3.54, 9.78, 14.04], [-3.61, 7.96, 16.0], [-5.42, 6.12, 16.64], [-1.76, 7.81, 18.35], [-3.68, 6.13, 18.5], [-0.0, 0.89, 7.3], [1.76, 2.68, 7.32], [-5.29, 8.02, 9.33], [-0.0, 2.67, 9.82], [-3.52, 8.02, 11.44], [1.76, 2.67, 12.06], [-5.3, 8.01, 14.0], [0.01, 2.7, 14.04], [0.01, 0.91, 15.97], [1.82, 2.72, 16.66], [-5.61, 7.93, 18.15], [-3.65, 9.4, 18.83], [-0.0, 4.46, 7.3], [-1.76, 2.68, 7.32], [1.76, 4.46, 9.33], [-0.0, 6.24, 9.82], [-0.0, 0.89, 11.44], [-1.76, 2.67, 12.06], [1.78, 4.47, 14.01], [0.01, 6.25, 14.04], [0.03, 4.51, 16.0], [-1.68, 2.65, 16.76], [2.32, 4.58, 18.76], [0.24, 3.09, 18.56], [-0.24, 7.14, 31.1], [2.56, 2.85, 31.09], [0.68, 4.59, 30.68], [-1.95, 9.05, 30.68], [-2.33, 5.81, 30.27], [0.35, 1.4, 30.27], [-1.5, 3.3, 30.4], [-4.2, 7.69, 30.4], [1.75, 5.23, 28.54], [-2.6, 7.96, 28.54], [2.59, 2.7, 28.45], [-0.09, 7.11, 28.45], [-0.41, 3.92, 27.95], [-4.83, 6.58, 27.96], [0.47, 1.41, 27.77], [-2.34, 5.7, 27.78], [-3.42, 10.38, 26.16], [-0.64, 6.06, 26.16], [-2.55, 7.88, 26.02], [1.83, 5.18, 26.01], [1.5, 1.95, 25.53], [-2.88, 4.65, 25.53], [-4.68, 6.57, 25.41], [-0.41, 3.77, 25.41], [-1.49, 8.46, 23.73], [1.27, 4.11, 23.75], [-0.64, 5.93, 23.64], [-3.28, 10.39, 23.63], [-3.63, 7.17, 23.16], [-0.99, 2.71, 23.16], [-2.77, 4.65, 22.97], [1.5, 1.85, 22.97], [0.36, 6.46, 21.37], [-3.8, 9.36, 21.37], [1.26, 3.95, 21.2], [-4.82, 4.9, 21.13], [-1.7, 5.1, 20.71], [-6.03, 7.92, 20.68], [-0.91, 2.59, 20.65], [-3.48, 7.1, 20.68]], "relaxed_positions_A": [[-3.53, 4.46, 7.3], [-1.76, 6.24, 7.32], [-1.76, 4.46, 9.33], [-3.53, 6.24, 9.82], [-0.0, 4.45, 11.44], [-1.76, 6.24, 12.06], [-1.74, 4.46, 14.05], [-3.53, 6.22, 14.05], [-3.48, 4.45, 16.05], [-1.74, 6.28, 16.58], [-1.65, 4.61, 18.22], [0.27, 6.29, 18.9], [-3.53, 8.02, 7.3], [-5.29, 6.24, 7.32], [-1.76, 8.02, 9.33], [-3.53, 9.8, 9.82], [-3.52, 4.45, 11.44], [-5.28, 6.24, 12.06], [-1.77, 8.02, 14.04], [-3.53, 9.78, 14.06], [-3.58, 7.98, 16.02], [-5.38, 6.14, 16.69], [-1.74, 7.87, 18.38], [-3.64, 6.15, 18.59], [-0.0, 0.89, 7.3], [1.76, 2.68, 7.32], [-5.29, 8.02, 9.33], [-0.0, 2.67, 9.82], [-3.52, 8.02, 11.44], [1.76, 2.67, 12.06], [-5.29, 8.01, 14.04], [0.01, 2.68, 14.06], [0.03, 0.89, 16.0], [1.81, 2.7, 16.71], [-5.57, 7.92, 18.23], [-3.66, 9.43, 18.9], [-0.0, 4.46, 7.3], [-1.76, 2.68, 7.32], [1.76, 4.46, 9.33], [-0.0, 6.24, 9.82], [-0.0, 0.89, 11.44], [-1.76, 2.67, 12.06], [1.78, 4.46, 14.04], [0.02, 6.24, 14.06], [0.02, 4.49, 16.02], [-1.69, 2.62, 16.83], [2.3, 4.59, 18.83], [0.26, 3.07, 18.63], [-0.33, 7.21, 31.2], [2.48, 2.92, 31.2], [0.59, 4.67, 30.79], [-2.04, 9.13, 30.78], [-2.42, 5.88, 30.37], [0.26, 1.47, 30.37], [-1.58, 3.37, 30.51], [-4.29, 7.76, 30.51], [1.66, 5.31, 28.65], [-2.69, 8.04, 28.65], [2.5, 2.78, 28.56], [-0.18, 7.19, 28.55], [-0.5, 3.99, 28.05], [-4.91, 6.65, 28.06], [0.38, 1.49, 27.88], [-2.43, 5.77, 27.88], [-3.51, 10.46, 26.26], [-0.72, 6.14, 26.26], [-2.63, 7.95, 26.12], [1.75, 5.25, 26.12], [1.41, 2.02, 25.63], [-2.97, 4.73, 25.63], [-4.76, 6.64, 25.5], [-0.49, 3.84, 25.5], [-1.55, 8.5, 23.83], [1.21, 4.15, 23.85], [-0.69, 5.98, 23.73], [-3.34, 10.43, 23.72], [-3.67, 7.2, 23.27], [-1.02, 2.74, 23.24], [-2.81, 4.68, 23.07], [1.46, 1.88, 23.07], [0.34, 6.48, 21.45], [-3.83, 9.37, 21.45], [1.25, 3.97, 21.29], [-4.86, 4.9, 21.21], [-1.71, 5.09, 20.8], [-6.04, 7.93, 20.78], [-0.92, 2.6, 20.73], [-3.51, 7.1, 20.79]], "largest_force_eV_per_A": 0.054}, "run_times": ["structure search with the learned potential PET-MAD and D3 (88 atoms): 141 s on 16 vCPUs (AMD EPYC).", "r²SCAN+rVV10 relaxation of a slab in our DFT code, 7 runs (40 to 88 atoms): 31 to 259 s each on 16 vCPUs (AMD EPYC, Intel Xeon).", "r²SCAN+rVV10 single point of a slab in our DFT code, 7 runs (40 to 88 atoms): 24 to 161 s each on 16 vCPUs (AMD EPYC, Intel Xeon)."]}